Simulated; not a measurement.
{"formula": "KNa2AsBr6", "space_group": "R3", "property": "electric field gradients and quadrupole couplings", "method": {"name": "r²SCAN+rVV10", "program": "dft", "known_error": "In our tests on 74 crystals, 83 quadrupole couplings of various elements lay typically 10% from the measured ones, and within 25% four times in five, though small ones can be far off."}, "notes": ["The gradients are for atoms at rest. Vzz is the tensor's principal value of largest size. A coupling is the size of eQVzz/h, for the isotope's tabulated quadrupole moment Q (Stone, IAEA, INDC(NDS)-0833, 2021). A site's number counts its element's sites in the structure's order.", "The remaining notes are on the crystal's structure and ground state.", "The gap of a halide in r²SCAN+rVV10 is typically 25 to 35% too narrow, by our tests."], "structure": {"cell": {"a": 7.322, "c": 19.869}, "sites": [["K", "3a", 0, 0, 0], ["Na", "3a", 0, 0, 0.1895], ["Na", "3a", 0, 0, 0.7112], ["As", "3a", 0, 0, 0.5191], ["Br", "9b", 0.0296, 0.354, 0.1096], ["Br", "9b", 0.0708, 0.7063, 0.2662]], "relaxed_in": "r²SCAN+rVV10", "starting_structure": "a calculated one from the Alexandria database"}, "values": {"sites": {"K": {"Vzz_1e21_V_per_m2": 0.45, "asymmetry": 0.0, "isotope": "39K", "quadrupole_coupling_size_MHz": 0.654, "highest_NQR_line_MHz": 0.327}, "Na1": {"Vzz_1e21_V_per_m2": 0.29, "asymmetry": 0.0, "isotope": "23Na", "quadrupole_coupling_size_MHz": 0.74, "highest_NQR_line_MHz": 0.37}, "Na2": {"Vzz_1e21_V_per_m2": 0.034, "asymmetry": 0.0, "isotope": "23Na", "quadrupole_coupling_size_MHz": 0.086, "highest_NQR_line_MHz": 0.043}, "As": {"Vzz_1e21_V_per_m2": -0.36, "asymmetry": 0.0, "isotope": "75As", "quadrupole_coupling_size_MHz": 2.73, "highest_NQR_line_MHz": 1.37}, "Br1": {"Vzz_1e21_V_per_m2": 27.1, "asymmetry": 0.25, "Vzz_axis": "towards a neighbouring As", "isotope": "79Br", "quadrupole_coupling_size_MHz": 203, "highest_NQR_line_MHz": 102}, "Br2": {"Vzz_1e21_V_per_m2": 31.8, "asymmetry": 0.19, "Vzz_axis": "towards a neighbouring As", "isotope": "79Br", "quadrupole_coupling_size_MHz": 237, "highest_NQR_line_MHz": 119}}}, "ground_state": {"method": "r²SCAN+rVV10", "program": "dft", "energy_above_hull_meV_per_atom": 57, "magnetic_order": "none"}, "notes_on_the_results": {"notes": ["By Löwdin's projections, Br1's p orbital along the axis of Vzz holds 1.66 electrons, and the two across it 1.94 each on average; Br2's p orbital along the axis of Vzz holds 1.60 electrons, and the two across it 1.94 each on average. These counts move charge from anions to cations, so they compare only between sites with like neighbours, and to about 0.03 electron. In our tests such counts followed large changes of a gradient, but not always those of about 10%."]}, "run_times": {"this_property": ["r²SCAN+rVV10 single point with electric field gradients (10 atoms, 5×5×5 k-mesh): 30 s on 4 vCPUs (Intel Xeon).", "r²SCAN+rVV10 single point (10 atoms, 5×5×5 k-mesh): 60 s on 4 vCPUs (Intel Xeon).", "Together these used 6.0 vCPU-minutes."]}}